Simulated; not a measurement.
{"material": "GaN/In₀.₁₈₇₅Al₀.₈₁₂₅N on Al₀.₉₃₇₅Ga₀.₀₆₂₅N(0001)", "family": "junctions of wurtzite nitrides and oxides", "design": {"substrate": "Al0.9375Ga0.0625N", "face": "0001", "first": "GaN", "second": "In0.1875Al0.8125N"}, "junction": "GaN/In₀.₁₈₇₅Al₀.₈₁₂₅N on Al₀.₉₃₇₅Ga₀.₀₆₂₅N(0001)", "substrate": "Al0.9375Ga0.0625N", "face": "0001", "method": "VASP 6.6.1, with our DFT code for larger cells. Each layer is strained to the substrate's lattice and relaxed in r²SCAN+rVV10. Its band edges are HSE06's, plus the shift that spin–orbit coupling gives the valence edge in r²SCAN. A superlattice of the two, relaxed in r²SCAN, lines them up. An alloy's conduction edge is the centre of its lowest unfolded valley. For the second layer, our DFT code then relaxed the small cell and several random ones of 256 atoms in r²SCAN+rVV10, under the same strain, and calculated their levels in HSE06. The random cells' mean edges take the place of the small cell's. They are lined up with that cell by the mean potential at their atoms. The two programs' energies are matched at the small cell's highest filled and lowest empty levels, and our DFT code's unfolded weights are scaled to match VASP's in the small cell. The superlattice, the spin–orbit shift and the structures that are shown are the small cell's.", "check_against_measurements": {"summary": "Against ten measured wurtzite junctions, all with GaN or ZnO as one side, changes in the barrier for holes were worse than predicting none. That comes from ScAlN on GaN, which missed a second-hand value (Jin et al., 2020, as quoted by Lonergan et al., 2026) by 0.79 eV. Our DFT code gives the same barrier within 0.01, and the cause is unchecked. Scandium was left out of these rules after that was seen. The other nine missed by 0.07 on average, where their measured barriers average only 0.11 and none is over 0.25, so they miss the bar too. Of four barriers for electrons, two came out at about half the measured value, and one at over twice it. Larger barriers are unchecked, and the gaps weren't scored.", "properties": {"barrier for electrons": {"bar": "missed, with only four measured junctions against the six needed, which were 0.18 eV off on barriers that average 0.33", "least_change_taken_as_resolved": "0.35 eV"}, "barrier for holes": {"bar": "missed, with an error in a change of 0.25 eV, or 0.09 without one junction with scandium, where predicting no change has 0.17 and the bar is half of that", "least_change_taken_as_resolved": "0.35 eV"}}, "failed": {"barrier for holes, counting one junction with scandium, which was then left out of the family": "an error in a change of 0.25 eV, against a bar of 0.09 and 0.17 for predicting no change"}}, "limits": "The atoms are at rest and the interfaces abrupt. Each layer is taken as coherent and uniform, whether or not it could be grown so. This method's gaps are mostly too small, by up to about 0.3 eV in cubic III–V compounds, 0.5 in cubic II–VI ones and 0.9 in ZnO, so it can close a narrow gap that is really open. On this polar face the layers' polarisation gives them fields. The barriers are the steps at the interfaces, without those. In the second layer, the small cell lines indium up in a chain, which tends to lift and split its top valence levels. That is why the edges are from larger cells. The splitting and the structures that are shown, the superlattice's too, have the chain, and aren't the random alloy's. The random cells' standard errors are only from the scatter between them, and their edges aren't known to have converged with their size. In the second layer, the highest level of some random cells is a tail state with little of Γ's weight, and their band itself lies lower. The line-up is the mean over two cuts of the alloy's cell, of which the first is shown. The check against measurements was made without the larger cells, so it doesn't test that step.", "definition": "A barrier is the step in energy that a carrier meets in passing from the first layer into the second, as the mean of the superlattice's two interfaces. For electrons it is the second layer's conduction edge less the first's, and for holes the first layer's valence edge less the second's.", "barriers_eV": {"HSE06": {"electrons": 0.211, "holes": 0.41}, "HSE06 with spin–orbit coupling": {"electrons": 0.211, "holes": 0.415}}, "alignment_as_calculated": "of type I, with both carriers in the first layer, though its smaller barrier is near enough to zero for the method's error to change the type", "fields_along_0001_in_the_superlattices_layers_MV_per_cm": [-1.1, 2.0], "first_layer": {"material": "GaN", "cell": "four atoms", "unstrained_a_by_Vegards_law_A": 3.182, "mean_strain_in_plane_percent": -2.36, "strain_along_growth_axis_percent": 1.15, "mean_tensile_stress_in_plane_GPa": -11.5, "mean_bond_lengths_A": {"Ga–N": 1.924}, "band_gap_eV": {"HSE06": 3.323, "HSE06 with spin–orbit coupling": 3.322}, "HSE06_valleys_above_conduction_edge_eV": {"Γ": [0.0], "U": [1.99, 1.99, 1.99], "K": [2.64], "M": [3.35, 3.34, 3.35]}, "r2SCAN_splitting_of_top_two_valence_bands_eV": 0.005, "structure_before_relaxing": {"cell_A": [[3.107, 0.0, 0.0], [-1.554, 2.691, 0.0], [0.0, 0.0, 5.256]], "symbols": ["Ga", "N", "Ga", "N"], "positions_A": [[0.0, 1.794, 1.314], [0.0, 1.794, 3.285], [1.554, 0.897, 3.942], [1.554, 0.897, 0.657]]}, "structure_after_relaxing": {"cell_A": [[3.107, 0.0, 0.0], [-1.554, 2.691, 0.0], [0.0, 0.0, 5.241]], "symbols": ["Ga", "N", "Ga", "N"], "positions_A": [[0.0, 1.794, 1.322], [-0.0, 1.794, 3.264], [1.553, 0.897, 3.943], [1.554, 0.897, 0.643]]}}, "second_layer": {"material": "In0.1875Al0.8125N", "cell": "one special quasirandom structure of 32 atoms, and 12 random cells of 256 for its edges", "unstrained_a_by_Vegards_law_A": 3.184, "mean_strain_in_plane_percent": -2.42, "strain_along_growth_axis_percent": 1.75, "mean_tensile_stress_in_plane_GPa": -10.5, "mean_bond_lengths_A": {"Al–N": 1.885, "In–N": 2.082}, "band_gap_eV": {"HSE06": 3.944, "HSE06 with spin–orbit coupling": 3.947}, "standard_errors_of_the_random_cells_mean_eV": {"valence_edge": 0.026, "conduction_edge": 0.011, "gap": 0.035}, "small_cells_HSE06_valleys_above_its_own_conduction_edge_eV": {"Γ": [0.0], "U": [1.48, 1.57, 1.48], "K": [1.75], "M": [2.31, 2.44, 2.31]}, "small_cells_r2SCAN_splitting_of_top_two_valence_bands_by_strain_and_its_low_symmetry_eV": 0.366, "small_cells_own_highest_level_above_the_valence_edge_eV": 0.312, "structure_before_relaxing": {"cell_A": [[6.214, 0.0, 0.0], [-3.107, 5.381, 0.0], [0.0, 0.0, 10.371]], "symbols": ["In", "N", "Al", "N", "Al", "N", "Al", "N", "Al", "N", "Al", "N", "Al", "N", "Al", "N", "In", "N", "Al", "N", "Al", "N", "Al", "N", "Al", "N", "In", "N", "Al", "N", "Al", "N"], "positions_A": [[0.0, 1.794, 1.296], [0.0, 1.794, 3.241], [1.554, 0.897, 3.889], [1.554, 0.897, 0.648], [0.0, 1.794, 6.482], [0.0, 1.794, 8.427], [1.554, 0.897, 9.075], [1.554, 0.897, 5.834], [-1.554, 4.485, 1.296], [-1.554, 4.485, 3.241], [0.0, 3.588, 3.889], [0.0, 3.588, 0.648], [-1.554, 4.485, 6.482], [-1.554, 4.485, 8.427], [0.0, 3.588, 9.075], [0.0, 3.588, 5.834], [3.107, 1.794, 1.296], [3.107, 1.794, 3.241], [4.66, 0.897, 3.889], [4.66, 0.897, 0.648], [3.107, 1.794, 6.482], [3.107, 1.794, 8.427], [4.66, 0.897, 9.075], [4.66, 0.897, 5.834], [1.554, 4.485, 1.296], [1.554, 4.485, 3.241], [3.107, 3.588, 3.889], [3.107, 3.588, 0.648], [1.554, 4.485, 6.482], [1.554, 4.485, 8.427], [3.107, 3.588, 9.075], [3.107, 3.588, 5.834]]}, "structure_after_relaxing": {"cell_A": [[6.214, 0.0, 0.0], [-3.107, 5.381, 0.0], [0.0, 0.0, 10.399]], "symbols": ["In", "N", "Al", "N", "Al", "N", "Al", "N", "Al", "N", "Al", "N", "Al", "N", "Al", "N", "In", "N", "Al", "N", "Al", "N", "Al", "N", "Al", "N", "In", "N", "Al", "N", "Al", "N"], "positions_A": [[-0.0, 1.785, 1.368], [-0.0, 1.793, 3.505], [1.563, 0.867, 4.003], [1.536, 0.764, 0.452], [0.0, 1.801, 6.484], [-0.0, 1.809, 8.395], [1.546, 0.888, 9.01], [1.557, 0.873, 5.908], [-1.539, 4.498, 1.214], [-1.431, 4.572, 3.144], [0.0, 3.634, 3.922], [0.0, 3.699, 0.547], [-1.535, 4.48, 6.562], [-1.542, 4.475, 8.431], [0.0, 3.594, 9.057], [0.0, 3.61, 5.849], [3.107, 1.772, 1.312], [3.107, 1.659, 3.422], [4.651, 0.867, 4.003], [4.678, 0.764, 0.452], [3.107, 1.771, 6.554], [3.107, 1.794, 8.447], [4.668, 0.888, 9.01], [4.657, 0.873, 5.908], [1.539, 4.498, 1.214], [1.431, 4.572, 3.144], [3.107, 3.642, 3.976], [3.107, 3.717, 0.571], [1.535, 4.48, 6.562], [1.542, 4.475, 8.431], [3.107, 3.603, 9.048], [3.107, 3.587, 6.084]]}}, "superlattice_before_relaxing": {"cell_A": [[6.214, 0.0, 0.0], [-3.107, 5.381, 0.0], [0.0, 0.0, 31.321]], "symbols": ["Ga", "N", "Ga", "N", "Ga", "N", "Ga", "N", "Ga", "N", "Ga", "N", "Ga", "N", "Ga", "N", "Ga", "N", "Ga", "N", "Ga", "N", "Ga", "N", "Ga", "N", "Ga", "N", "Ga", "N", "Ga", "N", "Ga", "N", "Ga", "N", "Ga", "N", "Ga", "N", "Ga", "N", "Ga", "N", "Ga", "N", "Ga", "N", "In", "N", "Al", "N", "Al", "N", "Al", "N", "Al", "N", "Al", "N", "Al", "N", "Al", "N", "In", "N", "Al", "N", "Al", "N", "Al", "N", "Al", "N", "In", "N", "Al", "N", "Al", "N", "In", "N", "Al", "N", "Al", "N", "Al", "N", "In", "N", "Al", "N", "Al", "N", "In", "N"], "positions_A": [[0.0, 1.794, 1.322], [-0.0, 1.794, 3.264], [1.553, 0.897, 3.943], [1.554, 0.897, 0.643], [0.0, 1.794, 6.563], [-0.0, 1.794, 8.504], [1.553, 0.897, 9.183], [1.554, 0.897, 5.884], [0.0, 1.794, 11.804], [-0.0, 1.794, 13.745], [1.553, 0.897, 14.424], [1.554, 0.897, 11.125], [-1.553, 4.485, 1.322], [-1.554, 4.485, 3.264], [-0.0, 3.588, 3.943], [0.0, 3.588, 0.643], [-1.553, 4.485, 6.563], [-1.554, 4.485, 8.504], [-0.0, 3.588, 9.183], [0.0, 3.588, 5.884], [-1.553, 4.485, 11.804], [-1.554, 4.485, 13.745], [-0.0, 3.588, 14.424], [0.0, 3.588, 11.125], [3.107, 1.794, 1.322], [3.107, 1.794, 3.264], [4.66, 0.897, 3.943], [4.66, 0.897, 0.643], [3.107, 1.794, 6.563], [3.107, 1.794, 8.504], [4.66, 0.897, 9.183], [4.66, 0.897, 5.884], [3.107, 1.794, 11.804], [3.107, 1.794, 13.745], [4.66, 0.897, 14.424], [4.66, 0.897, 11.125], [1.554, 4.485, 1.322], [1.554, 4.485, 3.264], [3.107, 3.588, 3.943], [3.107, 3.588, 0.643], [1.554, 4.485, 6.563], [1.554, 4.485, 8.504], [3.107, 3.588, 9.183], [3.107, 3.588, 5.884], [1.554, 4.485, 11.804], [1.554, 4.485, 13.745], [3.107, 3.588, 14.424], [3.107, 3.588, 11.125], [0.0, 1.785, 17.09], [0.0, 1.793, 19.228], [1.563, 0.867, 19.726], [1.536, 0.764, 16.174], [0.0, 1.801, 22.207], [0.0, 1.809, 24.118], [1.546, 0.888, 24.732], [1.557, 0.873, 21.63], [-1.539, 4.498, 16.936], [-1.431, 4.572, 18.866], [0.0, 3.634, 19.645], [0.0, 3.699, 16.27], [-1.535, 4.48, 22.285], [-1.542, 4.475, 24.154], [0.0, 3.594, 24.78], [0.0, 3.61, 21.571], [3.107, 1.772, 17.034], [3.107, 1.659, 19.145], [4.651, 0.867, 19.726], [4.678, 0.764, 16.174], [3.107, 1.771, 22.276], [3.107, 1.794, 24.17], [4.668, 0.888, 24.732], [4.657, 0.873, 21.63], [1.539, 4.498, 16.936], [1.431, 4.572, 18.866], [3.107, 3.642, 19.698], [3.107, 3.717, 16.294], [1.535, 4.48, 22.285], [1.542, 4.475, 24.154], [3.107, 3.603, 24.77], [3.107, 3.587, 21.806], [0.0, 1.785, 27.489], [0.0, 1.793, 29.627], [1.563, 0.867, 30.125], [1.536, 0.764, 26.573], [-1.539, 4.498, 27.335], [-1.431, 4.572, 29.266], [0.0, 3.634, 30.044], [0.0, 3.699, 26.669], [3.107, 1.772, 27.434], [3.107, 1.659, 29.544], [4.651, 0.867, 30.125], [4.678, 0.764, 26.573], [1.539, 4.498, 27.335], [1.431, 4.572, 29.266], [3.107, 3.642, 30.097], [3.107, 3.717, 26.693]]}, "superlattice_after_relaxing": {"cell_A": [[6.214, 0.0, 0.0], [-3.107, 5.381, 0.0], [0.0, 0.0, 31.321]], "symbols": ["Ga", "N", "Ga", "N", "Ga", "N", "Ga", "N", "Ga", "N", "Ga", "N", "Ga", "N", "Ga", "N", "Ga", "N", "Ga", "N", "Ga", "N", "Ga", "N", "Ga", "N", "Ga", "N", "Ga", "N", "Ga", "N", "Ga", "N", "Ga", "N", "Ga", "N", "Ga", "N", "Ga", "N", "Ga", "N", "Ga", "N", "Ga", "N", "In", "N", "Al", "N", "Al", "N", "Al", "N", "Al", "N", "Al", "N", "Al", "N", "Al", "N", "In", "N", "Al", "N", "Al", "N", "Al", "N", "Al", "N", "In", "N", "Al", "N", "Al", "N", "In", "N", "Al", "N", "Al", "N", "Al", "N", "In", "N", "Al", "N", "Al", "N", "In", "N"], "positions_A": [[-0.0, 1.792, 1.283], [-0.0, 1.791, 3.242], [1.546, 0.895, 3.952], [1.553, 0.864, 0.629], [-0.0, 1.788, 6.569], [-0.0, 1.792, 8.502], [1.556, 0.898, 9.169], [1.55, 0.896, 5.887], [-0.0, 1.806, 11.769], [0.0, 1.815, 13.708], [1.549, 0.892, 14.347], [1.556, 0.903, 11.109], [-1.527, 4.48, 1.377], [-1.541, 4.479, 3.303], [-0.0, 3.57, 3.967], [-0.0, 3.602, 0.582], [-1.556, 4.481, 6.552], [-1.554, 4.487, 8.49], [-0.0, 3.59, 9.158], [-0.0, 3.579, 5.898], [-1.555, 4.483, 11.763], [-1.556, 4.478, 13.693], [0.0, 3.608, 14.391], [-0.0, 3.594, 11.091], [3.107, 1.747, 1.347], [3.107, 1.771, 3.284], [4.667, 0.895, 3.952], [4.661, 0.864, 0.629], [3.107, 1.791, 6.552], [3.107, 1.793, 8.49], [4.658, 0.898, 9.169], [4.664, 0.896, 5.887], [3.107, 1.808, 11.783], [3.107, 1.819, 13.728], [4.665, 0.892, 14.347], [4.658, 0.903, 11.109], [1.527, 4.48, 1.377], [1.541, 4.479, 3.303], [3.107, 3.574, 3.935], [3.107, 3.578, 0.838], [1.556, 4.481, 6.552], [1.554, 4.487, 8.49], [3.107, 3.587, 9.158], [3.107, 3.582, 5.877], [1.555, 4.483, 11.763], [1.556, 4.478, 13.693], [3.107, 3.616, 14.416], [3.107, 3.591, 11.09], [0.0, 1.787, 17.13], [0.0, 1.797, 19.261], [1.563, 0.873, 19.762], [1.541, 0.759, 16.239], [0.0, 1.804, 22.225], [0.0, 1.813, 24.121], [1.546, 0.889, 24.727], [1.556, 0.876, 21.652], [-1.535, 4.5, 17.002], [-1.427, 4.577, 18.912], [0.0, 3.636, 19.684], [0.0, 3.709, 16.337], [-1.535, 4.483, 22.298], [-1.541, 4.478, 24.154], [0.0, 3.599, 24.776], [0.0, 3.612, 21.593], [3.107, 1.772, 17.09], [3.107, 1.664, 19.189], [4.651, 0.873, 19.762], [4.673, 0.759, 16.239], [3.107, 1.775, 22.29], [3.107, 1.798, 24.17], [4.668, 0.889, 24.727], [4.658, 0.876, 21.652], [1.535, 4.5, 17.002], [1.428, 4.577, 18.912], [3.107, 3.649, 19.728], [3.107, 3.725, 16.385], [1.536, 4.483, 22.298], [1.542, 4.478, 24.154], [3.107, 3.607, 24.766], [3.107, 3.59, 21.824], [0.0, 1.788, 27.456], [0.0, 1.793, 29.577], [1.561, 0.865, 30.068], [1.538, 0.764, 26.557], [-1.539, 4.498, 27.314], [-1.434, 4.566, 29.229], [0.0, 3.631, 29.994], [0.0, 3.704, 26.651], [3.107, 1.775, 27.407], [3.107, 1.661, 29.504], [4.653, 0.865, 30.068], [4.676, 0.764, 26.557], [1.54, 4.498, 27.314], [1.434, 4.566, 29.229], [3.107, 3.641, 30.069], [3.107, 3.72, 26.674]]}, "run_times": ["r²SCAN+rVV10 relaxation of the 32-atom cell in our DFT code (32 atoms): 17 s on 16 vCPUs (Intel Xeon).", "HSE06 levels of the 32-atom cell in our DFT code (32 atoms): 40 s on 16 vCPUs (Intel Xeon).", "r²SCAN+rVV10 relaxation of a random cell of 256 atoms in our DFT code, 12 runs (256 atoms): 82 to 456 s each on 32 vCPUs (AMD EPYC, Intel Xeon).", "HSE06 levels of a random cell of 256 atoms in our DFT code, 12 runs (256 atoms): 73 to 222 s each on 32 vCPUs (AMD EPYC, Intel Xeon)."]}